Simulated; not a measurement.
{"formula": "NaIrAs", "space_group": "P4/nmm", "property": "plasma frequency and Fermi velocity", "method": {"name": "r²SCAN", "program": "The DFT code and BoltzTraP2 26.3.1", "known_error": "In our tests on 28 metals, its plasma frequencies missed the measured ones by 13% in the median and were mostly too high, most of all in the magnets Fe and FeSn, at 1.7 and 2.6 times the measured."}, "notes": ["BoltzTraP2 interpolated the bands from 175 irreducible k-points. The sums over the Fermi surface are at 300 K, without spin–orbit coupling. The plasma frequency is Drude's, unscreened. All electrons are taken to have one mean free path λ, which isn't calculated. Correlations that make electrons heavier are left out."], "values": {"plasma_frequency_eV": 3.57, "rms_fermi_velocity_1e5_m_per_s": 3.69, "resistivity_times_mean_free_path_1e-16_ohm_m2": 15.7, "lowest_plasma_frequency_eV": 2.86, "highest_plasma_frequency_eV": 3.87, "resistivity_times_mean_free_path_along_best_axis_1e-16_ohm_m2": 13.9, "resistivity_times_mean_free_path_along_worst_axis_1e-16_ohm_m2": 21.1}, "structure": {"origin_choice": 2, "cell": {"a": 4.053, "c": 6.973}, "sites": [["Na", "2c", 0.25, 0.25, 0.3439], ["Ir", "2a", 0.75, 0.25, 0], ["As", "2c", 0.25, 0.25, 0.7943]], "relaxed_in": "r²SCAN", "starting_structure": "a calculated one from the Alexandria database"}, "ground_state": {"method": "r²SCAN", "program": "dft", "energy_above_hull_meV_per_atom": 20, "magnetic_order": "none"}, "notes_on_the_results": {"notes": ["The plasma frequency is 3.87 eV in the ab plane and 2.86 along c, with a root mean square of 3.57. On their own k-mesh, these sums have 0.68 states per eV and atom at the Fermi level.", "The resistivity times λ is 13.9 × 10⁻¹⁶ Ω m² in the ab plane and 21.1 along c, with a harmonic mean of 15.7."]}, "run_times": {"this_property": ["r²SCAN single point with band energies, 2 runs (6 atoms, 384 k-points): 14 s (bands at 75 k-points) and 18 s (bands at 175 k-points) on 4 vCPUs (Intel Xeon).", "r²SCAN single point with band energies (6 atoms, 384 k-points, bands at 320 k-points): 6 s on 16 vCPUs (Intel Xeon).", "BoltzTraP2, band interpolation and Boltzmann transport, 2 runs (6 atoms, 3 bands): 3 s (75 irreducible k-points) and 3 s (175 irreducible k-points) on 4 vCPUs (Intel Xeon).", "Together these used 4.1 vCPU-minutes."]}}